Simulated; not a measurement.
{"film": "amorphous Zr₂Al₂O₇", "guest": "Mo", "charge": "0", "method": "Plane-wave PAW DFT in our DFT code, at Γ, in fixed periodic cells with one added atom of the guest. Many starts were proposed by a learned potential, and r²SCAN found every structure here, with a cutoff of 330 eV, coarse grids and a held total spin. Energies are single points at those structures, with a free spin and the program's search for lower electronic states, in r²SCAN, r²SCAN+rVV10 and PBEsol at 570 eV, and in HSE06 and DD-PBE0 at 510 eV. (The cutoffs are smooth, and the program's warnings quote their upper ends, 10% higher.) Another method may prefer another site, spin or path than r²SCAN's. DD-PBE0 is PBE0 with 1/ε∞ of exact exchange, here 0.26. A full shell with a wide gap was tested for a magnetic state only in r²SCAN. There is no spin–orbit coupling, and no thermal or zero-point term. A cell's highest filled and lowest empty Kohn–Sham levels are given where they lie at the guest, shifted for its images, which can put them outside the gap.", "cells": "The film is modelled by 6 periodic cells, with no surface, which were chosen from 8 for a low energy and a wide gap. First the learned potential PET-MAD-S 1.6 quenched them from the melt at a median rate of about 60 K/ps, with springs to keep hot anions from pairing. r²SCAN, in an earlier build of our DFT code, then aged each by keeping whichever of over 100 local disturbances lowered it, and r²SCAN+rVV10 relaxed it to zero stress. This record uses 2 of them.", "check_against_measurements": "This film and charge haven't been checked. In the method's main check, which it missed, singly charged ions' barriers in SiO₂ and As₂Se₃ were about a quarter too low. Six looser comparisons were from 56% too low to 31% too high, and four disputed or doubtful measurements were missed by factors of 2 to 9.", "known_errors": "Cells' barriers scatter by a median 21% of their mean. A missed chain leaves a barrier too high, and a missed site too low. Searched twice as hard from another seed, 11 barriers under 2.8 eV moved by a mean of 7% (37% at worst). Higher ones are usually too high: 11 moved by a mean of 12% (39% at worst), mostly downwards. The RPA, at r²SCAN's structures, differed from 113 full shells' barriers by a mean of 4%, and VASP's r²SCAN from 14 barriers by 1%. In cells four times as large, 9 barriers at charge +1 moved by a mean of 1.4%, and 3 other saddles weren't found again. Real films have rarer and deeper traps, and other defects, than a few small cells do.", "film_alone": {"atoms_in_a_cell": {"Al": 20, "O": 70, "Zr": 20}, "density_g_per_cm3": 4.74, "r²SCAN_permittivity_at_Γ_as_a_median_of_three_cells": {"static": 15.85, "optical": 3.91}, "gap_at_Γ_eV": {"r²SCAN": 4.27, "r²SCAN+rVV10": 4.26, "PBEsol": 3.74, "HSE06": 5.4, "DD-PBE0": 6.26}}, "definitions": "A cell's barrier is the highest top on the lowest chain of hops found that takes the guest from its lowest site to a site at least 10 Å away, and counts from the lowest site. The search, in r²SCAN, pulled the guest from the low sites in many directions, ran elastic bands between some of them, converged the saddles that mattered, and relaxed to both sides of each. The other methods were run only at the first site and r²SCAN's one or two highest tops, so they can miss their own highest. It's that atom's own barrier, with no field and no other defect. The charge is the whole cell's, and the barrier has no correction for its images. The film's strain energy is that of its atoms as they stand, with the guest taken away, over the untouched film. Its lasting change compares the last site with the first, each emptied and relaxed. Two of the film's atoms count as bonded up to 0.33 Å over their covalent radii's sum, unless both are Si, Ge, B or P and they share two or more N, O or C neighbours. A bond is listed as broken or made only if their distance also changes by over 0.5 Å, and a metal's contacts with metals, Si or Ge aren't listed.", "this_charge's_mean_energy_over_the_stablest_at_mid-gap_eV": {"r²SCAN": 3.09, "HSE06": 3.96}, "mean_barrier_eV": {"r²SCAN": 3.86, "r²SCAN+rVV10": 3.87, "PBEsol": 3.83, "HSE06": 3.95, "DD-PBE0": 3.97}, "methods_spread_percent_of_r²SCAN's": 4, "methods_agree_on_the_cells'_order": true, "rates": {"about": "log₁₀ of the rate a second of such a move, from each method's mean barrier, with an assumed prefactor of 10¹³ a second, no field, and the film and the charge unchanged. An error of 0.2 eV is 1.5 powers of ten at 400 °C.", "100 °C": {"r²SCAN": -39.1, "r²SCAN+rVV10": -39.3, "PBEsol": -38.7, "HSE06": -40.3, "DD-PBE0": -40.6, "r²SCAN's_slowest_and_fastest_cells": [-42.5, -35.9]}, "400 °C": {"r²SCAN": -15.9, "r²SCAN+rVV10": -16.0, "PBEsol": -15.7, "HSE06": -16.6, "DD-PBE0": -16.7, "r²SCAN's_slowest_and_fastest_cells": [-17.7, -14.1]}}, "by_cell": {"cell 1": {"search": "8 paths that a learned potential proposed, 346 pulls and 27 bands met 220 sites and 65 converged saddles, in 18,249 force calls, of which the last 5,766 gained little or nothing.", "barrier_eV": {"r²SCAN": 3.62, "r²SCAN+rVV10": 3.64, "PBEsol": 3.61, "HSE06": 3.69, "DD-PBE0": 3.71}, "r²SCAN": {"lowest_site": {"film's_bonds_changed": {"made": {"Al–O": 1, "Zr–O": 1}}, "neighbours_Å": "O 2.10, O 2.11, O 2.19, O 2.22, O 2.23, O 2.28, Zr 2.54, Zr 2.69", "guest's_Bader_charge_e": 0.92, "cell's_moment_μB": 0, "highest_filled_level": {"over_the_film's_valence_edge_eV": 2.52, "share_on_the_guest": 0.4}, "film's_strain_energy_eV": 2.65, "atoms_within_3.6_Å_of_the_guest_xyz": "O 0.03 0.39 -2.07; O -1.97 0.42 0.62; O 0.15 -0.57 2.11; O 1.42 -1.67 -0.36; O 0.09 2.05 0.90; O 2.06 0.85 -0.49; Zr -2.01 0.48 -1.47; Al 1.18 -1.90 1.41; Zr 0.58 2.27 -1.32; Al 0.72 1.31 2.40; Zr -1.77 -1.98 1.40; O -1.53 2.55 -1.24; O 2.44 0.90 2.18; O 0.05 -3.17 1.45; Zr 3.30 -0.83 -1.11"}, "highest_top": {"distance_from_the_lowest_site_Å": 4.0, "film's_bonds_changed_since_then": {"broken": {"Al–O": 1, "Zr–O": 1}, "made": {"Al–O": 1, "Zr–O": 1}}, "neighbours_Å": "O 1.88, O 2.04, O 2.10, Zr 2.61, Zr 2.66", "guest's_Bader_charge_e": 0.69, "cell's_moment_μB": 0.0, "guest's_Hirshfeld_moment_μB": 0.16, "highest_filled_level": {"over_the_film's_valence_edge_eV": 2.6, "share_on_the_guest": 0.47}, "lowest_empty_level": {"over_the_film's_valence_edge_eV": 3.61, "share_on_the_guest": 0.45}, "film's_strain_energy_eV": 5.08, "atoms_within_3.6_Å_of_the_guest_xyz": "O -0.83 1.68 0.06; O 1.25 -1.54 0.47; O 0.88 -0.52 -1.84; Zr -1.26 -0.14 -2.28; Zr 1.46 -0.13 2.21; O -2.32 0.31 1.66; Al -1.30 1.88 1.85; Al 1.94 -1.85 -1.23; Zr -0.25 -2.83 1.17; O 2.97 0.33 0.77; O -2.83 -0.80 -1.13; O -0.17 1.14 3.04; Zr 0.51 3.38 -0.49; Al -3.52 0.12 0.26; O 0.34 -1.87 2.99; O 0.45 2.46 -2.53"}, "hops": [{"top_eV": 2.55, "neighbours_at_the_top_Å": "O 1.89, O 2.08, O 2.11, O 2.25, Zr 2.67", "next_site_eV": 0.38, "neighbours_there_Å": "O 2.12, O 2.16, O 2.18, O 2.23, O 2.23, O 2.29, Zr 2.69, Zr 2.75", "guest_moves_Å": 2.4, "film's_largest_move_Å": 1.6, "lesser_sites_passed": 5}, {"top_eV": 3.24, "top_is": "the highest point of a pull or a band, as no saddle converged", "neighbours_at_the_top_Å": "O 2.06, O 2.14, O 2.15, O 2.42, O 2.43, Zr 2.55, O 2.61, Zr 2.64", "next_site_eV": 1.4, "neighbours_there_Å": "O 2.15, O 2.16, O 2.17, O 2.22, O 2.25, O 2.27, Zr 2.54, Zr 2.57", "guest_moves_Å": 1.7, "film's_largest_move_Å": 2.0}, {"top_eV": 3.62, "neighbours_at_the_top_Å": "O 1.88, O 2.04, O 2.10, Zr 2.61, Zr 2.66", "next_site_eV": 1.22, "neighbours_there_Å": "O 2.07, O 2.10, O 2.10, O 2.36, O 2.39, O 2.46, Zr 2.64, Zr 2.66", "guest_moves_Å": 3.3, "film's_largest_move_Å": 1.3, "lesser_sites_passed": 4}, {"top_eV": 3.03, "top_is": "the highest point of a pull or a band, as no saddle converged", "neighbours_at_the_top_Å": "O 1.94, O 2.15, O 2.20, O 2.23, O 2.29, O 2.43, Zr 2.56, Zr 2.62", "next_site_eV": 0.03, "neighbours_there_Å": "O 2.08, O 2.12, O 2.18, O 2.20, O 2.20, O 2.30, Zr 2.46", "guest_moves_Å": 6.0, "film's_largest_move_Å": 0.9, "lesser_sites_passed": 7}, {"top_eV": 3.47, "neighbours_at_the_top_Å": "O 2.01, O 2.03, O 2.10, O 2.21, Zr 2.52, Zr 2.55", "next_site_eV": 1.45, "neighbours_there_Å": "O 2.07, O 2.11, O 2.18, O 2.19, O 2.22, O 2.35, Zr 2.73", "guest_moves_Å": 4.0, "film's_largest_move_Å": 0.7, "lesser_sites_passed": 3}, {"top_eV": 3.46, "neighbours_at_the_top_Å": "O 2.04, O 2.08, O 2.08, O 2.34, Zr 2.53, O 2.66, O 2.78", "next_site_eV": 2.44, "neighbours_there_Å": "O 1.99, O 2.02, O 2.09, O 2.16, Zr 2.44", "guest_moves_Å": 1.4, "film's_largest_move_Å": 1.1, "lesser_sites_passed": 1}], "film's_bonds_changed_at_the_end": {"broken": {"Al–O": 4, "Zr–O": 8}, "made": {"Al–O": 5, "Zr–O": 5}}, "lasting_change_in_the_film_eV": 0.2}}, "cell 2": {"search": "8 paths that a learned potential proposed, 219 pulls and 18 bands met 191 sites and 24 converged saddles, in 12,044 force calls, of which the last 5,257 gained little or nothing.", "barrier_eV": {"r²SCAN+rVV10": 4.1, "PBEsol": 4.04, "HSE06": 4.21, "DD-PBE0": 4.23}, "r²SCAN": {"lowest_site": {"film's_bonds_changed": {"broken": {"Al–O": 2}, "made": {"Al–O": 1}}, "neighbours_Å": "O 2.11, O 2.16, O 2.18, O 2.20, O 2.23, O 2.42, Zr 2.65, Zr 2.83", "guest's_Bader_charge_e": 0.79, "cell's_moment_μB": 0, "highest_filled_level": {"over_the_film's_valence_edge_eV": 2.43, "share_on_the_guest": 0.56}, "film's_strain_energy_eV": 2.5, "atoms_within_3.6_Å_of_the_guest_xyz": "O 2.00 -0.68 0.01; O -1.57 0.80 -1.25; O -1.48 0.68 1.44; O 0.10 2.19 -0.19; O 0.24 -1.31 -1.79; O -0.12 -2.38 0.43; Zr 2.17 1.47 -0.34; Al 0.03 2.20 1.68; Zr -0.26 -0.67 2.74; Al -0.98 -2.47 -1.10; Zr -2.96 -0.07 0.08; Al 2.07 -1.22 -1.74; O 2.06 0.53 -2.30; Al -1.16 2.62 -1.39; O -2.64 -1.96 -0.67; O 1.90 -0.48 2.76; Al 3.00 -0.77 1.44"}, "highest_top": {"distance_from_the_lowest_site_Å": 6.4, "film's_bonds_changed_since_then": {"broken": {"Al–O": 1}, "made": {"Al–O": 2}}, "neighbours_Å": "O 1.99, O 2.00, O 2.17, O 2.40, Zr 2.43, O 2.54", "guest's_Bader_charge_e": 0.9, "cell's_moment_μB": 0.0, "guest's_Hirshfeld_moment_μB": 0.18, "highest_filled_level": {"over_the_film's_valence_edge_eV": 2.65, "share_on_the_guest": 0.48}, "lowest_empty_level": {"over_the_film's_valence_edge_eV": 3.71, "share_on_the_guest": 0.46}, "film's_strain_energy_eV": 3.53, "atoms_within_3.6_Å_of_the_guest_xyz": "O -1.26 -0.11 -1.53; O 1.72 -0.06 1.02; O -0.52 -0.97 1.88; O -0.34 2.24 -0.81; Zr -1.73 -1.69 -0.13; O 1.50 1.11 -1.72; Al -0.22 1.06 -2.38; Zr 0.54 0.99 2.42; Zr 1.24 -2.11 1.34; Al 1.48 2.49 -0.43; O -2.87 0.08 0.66; O 1.21 2.49 1.39; O 2.46 -1.87 -0.47; O -0.17 -3.16 0.16; Zr 3.42 -0.03 -0.25; O -1.37 1.81 2.68"}, "hops": [{"top_eV": 3.05, "top_is": "the highest point of a pull or a band, as no saddle converged", "neighbours_at_the_top_Å": "O 1.98, O 2.02, O 2.14, O 2.17, O 2.25, Zr 2.46", "next_site_eV": 0.23, "neighbours_there_Å": "O 2.11, O 2.16, O 2.17, O 2.19, O 2.22, O 2.43, Zr 2.65", "guest_moves_Å": 0.0, "film's_largest_move_Å": 0.6}, {"top_eV": 3.02, "top_is": "the highest point of a pull or a band, as no saddle converged", "neighbours_at_the_top_Å": "O 1.97, O 2.04, O 2.05, O 2.36, Zr 2.61", "next_site_eV": 1.03, "neighbours_there_Å": "O 1.99, O 2.11, O 2.13, O 2.18, O 2.25, Zr 2.56, Zr 2.75", "guest_moves_Å": 4.5, "film's_largest_move_Å": 1.2, "lesser_sites_passed": 3}, {"neighbours_at_the_top_Å": "O 1.99, O 2.00, O 2.17, O 2.40, Zr 2.43, O 2.54", "next_site_eV": 0.25, "neighbours_there_Å": "O 1.94, O 2.08, O 2.09, O 2.12, Zr 2.58", "guest_moves_Å": 4.7, "film's_largest_move_Å": 1.2, "lesser_sites_passed": 10}, {"top_eV": 2.09, "neighbours_at_the_top_Å": "O 2.02, O 2.07, O 2.12, O 2.34, Zr 2.57, O 2.65, O 2.77", "next_site_eV": 0.74, "neighbours_there_Å": "O 2.11, O 2.17, O 2.19, O 2.20, O 2.28, O 2.33, Zr 2.67, Zr 2.71", "guest_moves_Å": 2.6, "film's_largest_move_Å": 1.3, "lesser_sites_passed": 3}, {"top_eV": 2.79, "neighbours_at_the_top_Å": "O 2.12, O 2.15, O 2.27, O 2.28, O 2.37, Al 2.48, Zr 2.60, O 2.72", "next_site_eV": 1.61, "neighbours_there_Å": "O 2.07, O 2.15, O 2.16, O 2.26, O 2.35, Al 2.41, Zr 2.55, O 2.61", "guest_moves_Å": 2.4, "film's_largest_move_Å": 0.9, "lesser_sites_passed": 2}, {"top_eV": 2.7, "neighbours_at_the_top_Å": "O 2.14, O 2.18, O 2.21, O 2.28, O 2.45, O 2.49, Al 2.57, Zr 2.76", "next_site_eV": 2.18, "neighbours_there_Å": "O 2.08, O 2.12, O 2.19, O 2.23, O 2.31, O 2.37, Al 2.51, Zr 2.67, Zr 2.68", "guest_moves_Å": 1.3, "film's_largest_move_Å": 1.4, "lesser_sites_passed": 4}], "film's_bonds_changed_at_the_end": {"broken": {"Al–O": 2}, "made": {"Al–O": 3, "Zr–O": 1}}, "lasting_change_in_the_film_eV": 0.14}}}, "doubts": ["Some of these results are doubtful; see the notes after them."], "notes_on_the_results": {"doubts": ["At the lowest site in cell 2, the program questions the state or energy in HSE06 and DD-PBE0 (unconfirmed_nonmagnetic_state)."]}, "run_times": ["further relaxations at one charge, in r²SCAN at the searches' cutoff, in our DFT code, 2 runs (111 atoms): 707 to 1,297 s each on 16 vCPUs (AMD EPYC, Intel Xeon).", "a stretch of the search for hops, in r²SCAN at the searches' cutoff, in our DFT code, 2 runs (111 atoms): 7,400 to 10,332 s each on 16 vCPUs (AMD EPYC 9755, Intel Xeon Platinum 8488C).", "searches for saddles and their ends with a learned potential, and not DFT, 4 runs (111 atoms): 424 to 956 s each on one shared H100.", "saddles from proposed paths, in r²SCAN at the searches' cutoff, in our DFT code, 2 runs (111 atoms): 286 to 316 s each on one H100.", "a stretch of the search for hops, in r²SCAN at the searches' cutoff, in our DFT code, 3 runs (111 atoms): 4 to 1,551 s each on one H100.", "bands that could complete a lower chain, in r²SCAN at the searches' cutoff, in our DFT code, 2 runs (111 atoms): 63 to 97 s each on one H100.", "single points in r²SCAN, with the search for lower states, in our DFT code, 8 runs (110 to 111 atoms): 99 to 4,559 s each on 8 vCPUs (AMD EPYC, Intel Xeon).", "single points in r²SCAN, then r²SCAN+rVV10, then PBEsol, with the search for lower states, in our DFT code, 5 runs (111 atoms): 379 to 1,670 s each on 8 vCPUs (AMD EPYC, Intel Xeon).", "single points in HSE06, then DD-PBE0, with the search for lower states, in our DFT code, 5 runs (111 atoms): 37 to 79 s each on one H100.", "relaxations of the film with the guest taken out, in r²SCAN at the searches' cutoff, in our DFT code, 2 runs (110 atoms): 229 to 255 s each on 4 vCPUs (AMD EPYC, AMD EPYC 9755)."]}